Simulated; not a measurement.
{"formula": "Sr4N2AtBr", "space_group": "R-3m", "property": "spin–orbit splittings at the band edges", "method": {"name": "r²SCAN with spin–orbit coupling", "program": "dft", "known_error": "In our tests on 11 semiconductors with no atom heavier than tellurium, r²SCAN's split-off energies were typically 5% under the measured ones (in Carrier and Wei, arXiv:cond-mat/0403409), while its gaps are usually too narrow, and its spin splittings have had only one test against measurement (Sakano et al., arXiv:1205.3005)."}, "notes": ["The bands, and so the gap, were made self-consistent with spin–orbit coupling, with no atom moved.", "The crystal has an inversion, which with time reversal keeps every level twofold, so no band's spins are split.", "The remaining notes are on the crystal's structure and ground state.", "Nearly all the compounds of At from which the hull is built are copies of like elements' compounds, so a missing competing phase is likelier than usual.", "Spin–orbit coupling, left out unless a result names it, is strong in At. In our r²SCAN tests it raised four astatides' formation energies by 0.2 eV per At atom, lowered KAtF₄'s by as much, and narrowed the astatides' gaps by up to 0.9 eV.", "The gap in r²SCAN+rVV10 is typically 20 to 30% too narrow, by our tests.", "With spin–orbit coupling a gap in r²SCAN+rVV10 is usually too narrow, so it needn't be nearer the real one than the gap without."], "values": {"r²SCAN_gap_without_the_coupling_eV": 2.25, "r²SCAN_gap_with_the_coupling_eV": 1.78, "valence_top_at": "Γ", "conduction_bottom_at": "Γ", "valence_spin_splitting_meV": 0, "valence_spin_splitting_coefficient_α_eV_Å": 0, "conduction_spin_splitting_meV": 0, "conduction_spin_splitting_coefficient_α_eV_Å": 0}, "structure": {"cell": {"a": 3.975, "c": 45.403}, "sites": [["Sr", "6c", 0, 0, 0.1163], ["Sr", "6c", 0, 0, 0.3916], ["N", "6c", 0, 0, 0.246], ["At", "3a", 0, 0, 0], ["Br", "3b", 0, 0, 0.5]], "relaxed_in": "r²SCAN+rVV10", "starting_structure": "a guess, made by putting other elements into another crystal's structure, with its cell estimated from like compounds, by learned potentials and a fit to DFT's volumes"}, "ground_state": {"method": "r²SCAN+rVV10", "program": "dft", "energy_above_hull_meV_per_atom": 4, "magnetic_order": "none"}, "notes_on_the_results": {"notes": ["Without the coupling, neither edge is a threefold level that lies clear of the other bands, so no split-off energy is given."]}, "run_times": {"this_property": ["r²SCAN single point, 2 runs (8 atoms): 8 s (200 k-points) and 9 s (49 k-points) on 4 vCPUs (Intel Xeon).", "r²SCAN single point with band energies, 3 runs (8 atoms, 49 k-points): from 6 s (bands at 19 k-points) to 10 s (bands at 51 k-points) on 4 vCPUs (Intel Xeon), summing to 23 s.", "r²SCAN+SOC single point with band energies (8 atoms, 49 k-points, with a search for the band edges over many further k-points): 68 s on 16 vCPUs (Intel Xeon).", "Together these used 21 vCPU-minutes."]}}